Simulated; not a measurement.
{"formula": "C14H14MnN4O4", "space_group": "Iba2", "property": "magnetic ground state among collinear orders", "method": {"name": "r²SCAN+rVV10", "program": "dft", "known_error": "On insulators without a U in our tests, it told rightly whether a magnet has a net moment or is an antiferromagnet in 124 of 135, missed measured ordered moments by 0.4 μB on average, and gave an order to 9 of 22 that really have none. Its competing phases and elements may have used one too. Put on one zero, their energies agreed within 0.13 meV per atom in nine of ten, but about one magnetic run in fifty ended in another state."}, "notes": ["The moments are spins alone, and a site's is that within a sphere whose radius is about 0.4 of its atom's shortest bond.", "Without a U, the gap in r²SCAN+rVV10 of a compound with moments on an open d shell can be several times too narrow."], "caution": "Some of these results are doubtful; see the notes after them.", "values": {"magnetic_order": "antiferromagnetic", "kind_of_order_is_decided_in_this_method": true, "net_moment_μB_per_formula_unit": 0.0, "site_moments_μB": {"Mn": [4.13, -4.13]}, "list_of_orders": [{"order": "the ground state's order (spins opposed in all of the Mn–Mn pairs at 3.32 Å and all at 10.56 Å)", "energy_meV_per_magnetic_atom": -7.3}, {"order": "spins opposed in all of the Mn–Mn pairs at 3.32 Å and half at 10.56 Å", "energy_meV_per_magnetic_atom": -7.2}, {"order": "spins opposed in all of the Mn–Mn pairs at 3.32 Å and none at 10.56 Å", "energy_meV_per_magnetic_atom": -7.2}, {"order": "spins opposed in half of the Mn–Mn pairs at 3.32 Å and half at 10.56 Å", "energy_meV_per_magnetic_atom": -3.8}, {"order": "parallel spins", "energy_meV_per_magnetic_atom": 0}]}, "structure": {"cell": {"a": 11.897, "b": 17.452, "c": 6.619}, "sites": [["Mn", "4a", 0, 0, -0.0039], ["C", "8c", 0.0407, 0.2778, 0.0338], ["C", "8c", 0.0566, 0.356, 0.032], ["C", "8c", 0.0961, 0.1465, 0.1162], ["C", "8c", 0.1214, 0.2285, 0.1164], ["C", "8c", 0.1543, 0.3883, 0.1158], ["C", "8c", 0.2206, 0.2601, 0.1937], ["C", "8c", 0.2371, 0.3386, 0.1936], ["O", "8c", 0.0199, 0.1196, 0.0045], ["O", "8c", 0.119, 0.0244, 0.2509], ["N", "8c", 0.1552, 0.0991, 0.2339], ["N", "8c", 0.1675, 0.4663, 0.1271], ["H", "8c", 0.0357, 0.2534, 0.4726], ["H", "8c", -0.0073, 0.3932, 0.9683], ["H", "8c", 0.1294, 0.503, 0.5173], ["H", "8c", 0.1974, 0.1194, 0.3558], ["H", "8c", 0.1848, 0.1375, 0.7507], ["H", "8c", 0.2127, 0.2765, 0.7501], ["H", "8c", 0.2461, 0.4853, 0.1645]], "relaxed_in": "r²SCAN+rVV10", "starting_structure": "a measured one from the Crystallography Open Database"}, "ground_state": {"method": "r²SCAN+rVV10", "program": "dft", "energy_above_hull_meV_per_atom": 244}, "notes_on_the_results": {"notes": ["By their coarse meshes of k-points, the list's energies can be several meV off.", "Its volume ends 6% smaller than in the measured structure from which it began. The calculation leaves out thermal and zero-point expansion.", "Spins are opposed in all of the Mn–Mn pairs at 3.31 Å. The spins form alternating (011) layers, 3.1 Å apart.", "This is the lowest state found from seven collinear starts. The list's distances and energies, per Mn, are from rougher runs with fewer k-points, on the structure relaxed from parallel spins. With the two compared states relaxed and with the full k-points, this state lies 7.5 meV per Mn below parallel spins. The list leaves out further states, from 0.0 up."]}}